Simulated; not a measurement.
{"formula": "Pd9Al2Sn", "space_group": "P4/mmm", "property": "electric field gradients and quadrupole couplings", "method": {"name": "r²SCAN", "program": "our DFT code", "known_error": "In our tests on 74 crystals, 83 quadrupole couplings of various elements lay typically 10% from the measured ones, and within 25% four times in five, though small ones can be far off."}, "notes": ["The gradients are for atoms at rest. Vzz is the tensor's principal value of largest size. A coupling is the size of eQVzz/h, for the isotope's tabulated quadrupole moment Q (Stone, IAEA, INDC(NDS)-0833, 2021). A site's number counts its element's sites in the structure's order.", "Spin–orbit coupling is left out, which can move the gradients at and beside Sn. In our tests it moved some heavy elements' by next to nothing, and Bi's in Bi₂Se₃ by over half."], "caution": "Some of these results are doubtful; see the notes after them.", "values": {"sites": {"Pd1": {"Vzz_1e21_V_per_m2": -7.22, "asymmetry": 0.0, "isotope": "105Pd", "quadrupole_coupling_size_MHz": 115, "highest_NQR_line_MHz": 34.6}, "Pd2": {"Vzz_1e21_V_per_m2": -5.08, "asymmetry": 0.15, "isotope": "105Pd", "quadrupole_coupling_size_MHz": 81.1, "highest_NQR_line_MHz": 24.2}, "Pd3": {"Vzz_1e21_V_per_m2": -4.67, "asymmetry": 0.0, "isotope": "105Pd", "quadrupole_coupling_size_MHz": 74.5, "highest_NQR_line_MHz": 22.4}, "Pd4": {"Vzz_1e21_V_per_m2": -6.58, "asymmetry": 0.08, "isotope": "105Pd", "quadrupole_coupling_size_MHz": 105, "highest_NQR_line_MHz": 31.5}, "Al": {"Vzz_1e21_V_per_m2": -0.06, "asymmetry": 0.0, "Vzz_axis": "along c", "isotope": "27Al", "quadrupole_coupling_size_MHz": 0.201, "highest_NQR_line_MHz": 0.06}, "Sn": {"Vzz_1e21_V_per_m2": 1.65, "asymmetry": 0.0}}}, "structure": {"cell": {"a": 3.927, "c": 11.688}, "sites": [["Pd", "1a", 0, 0, 0], ["Pd", "2e", 0, 0.5, 0.5], ["Pd", "2g", 0, 0, 0.3377], ["Pd", "4i", 0, 0.5, 0.1759], ["Al", "2h", 0.5, 0.5, 0.3382], ["Sn", "1c", 0.5, 0.5, 0]], "relaxed_in": "r²SCAN", "starting_structure": "a calculated one from the Alexandria database"}, "ground_state": {"method": "r²SCAN", "program": "our DFT code", "energy_above_hull_meV_per_atom": 40, "magnetic_order": "none"}, "notes_on_the_results": {"notes": ["At Al, a coarser mesh of k-points changes the gradient by 19%.", "By Löwdin's projections, Al's p orbital along the axis of Vzz holds 0.68 electrons, and the two across it 0.68 each on average. These counts move charge from anions to cations, so they compare only between sites with like neighbours, and to about 0.03 electron. In our tests an imbalance of under 0.2 electron followed the gradient poorly.", "The gradient at Pd1, Pd2, Pd3 and Pd4 is what is left of large parts that cancel. In our repeats of gradients over 0.3 × 10²¹ V/m² that passed our other checks, our DFT code's and VASP's sizes differed by over a quarter at 3 of 36 sites of Pd and 12 of 55 of Pt.", "At Pd1, Pd2, Pd3, Pd4 and Sn, a coarser mesh of k-points may change the gradient by up to a quarter, or by 0.04 × 10²¹ V/m² where it is small."]}, "run_times": {"this_property": ["Our DFT code, r²SCAN single point with electric field gradients (12 atoms, 1,024 k-points): 14 s on 16 vCPUs (AMD EPYC).", "Our DFT code, r²SCAN single point with electric field gradients (12 atoms, 486 k-points): 25 s on 4 vCPUs (AMD EPYC).", "Our DFT code, r²SCAN single point (12 atoms, 486 k-points): 42 s on 4 vCPUs (AMD EPYC).", "Together these used 8.2 vCPU-minutes."]}}